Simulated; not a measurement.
{"formula": "KSr2AcTe4", "space_group": "P2/m", "property": "Bader charges", "method": {"name": "r²SCAN+rVV10, with Bader's analysis of the density", "program": "our DFT code", "known_error": "In our tests on over 100 crystals, our DFT code's and VASP's mean charges of an element differed by 0.01 e in the median, and by about 0.3 e at most, in perchlorates, where our DFT code's match a calculation with all the electrons."}, "notes": ["A Bader charge is not an oxidation state: in a salt it's usually smaller, and in an alloy it also counts how the atoms share the space.", "Our own script averages the atoms' charges, and gives any maximum of the density on a bond between two like atoms of a non-metal or metalloid to those atoms.", "The values leave out spin–orbit coupling.", "The remaining notes are on the crystal's structure and ground state.", "The gap in r²SCAN+rVV10 is typically 20 to 30% too narrow, by our tests.", "With spin–orbit coupling a gap in r²SCAN+rVV10 is usually too narrow, so it needn't be nearer the real one than the gap without."], "structure": {"cell": {"a": 8.21, "b": 4.773, "c": 8.248, "beta": 108.78}, "sites": [["K", "1a", 0, 0, 0], ["Sr", "1e", 0.5, 0.5, 0], ["Sr", "1g", 0.5, 0, 0.5], ["Ac", "1f", 0, 0.5, 0.5], ["Te", "2m", 0.2512, 0, 0.7448], ["Te", "2n", 0.2584, 0.5, 0.2625]], "relaxed_in": "r²SCAN+rVV10", "starting_structure": "a calculated one from the Alexandria database"}, "values": {"mean_charges_e": {"K": 0.78, "Sr": 1.49, "Ac": 1.93, "Te": -1.42}, "mean_basin_volumes_Å3": {"K": 20.9, "Sr": 20.9, "Ac": 28.1, "Te": 53.8}}, "ground_state": {"method": "r²SCAN+rVV10", "program": "our DFT code", "energy_above_hull_meV_per_atom": 34, "magnetic_order": "none"}, "run_times": {"this_property": ["Our DFT code, r²SCAN+rVV10 single point with Bader charges (8 atoms, 120 k-points): 50 s on 4 vCPUs (Intel Xeon)."]}}